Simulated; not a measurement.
{"formula": "NiAs2O6", "space_group": "P-31m", "property": "effective masses", "method": {"name": "r²SCAN+U without spin–orbit coupling or phonons, as the bare bands' conductivity masses, averaged over each edge's carriers at 300 K", "program": "The DFT code and BoltzTraP2 26.3.1"}, "notes": ["A carrier's mass is the harmonic mean over directions.", "The distance to the next band is the least at one k-point, among the states within 0.1 eV of the edge.", "The moments are held in their order, which a real crystal may have lost at 300 K. Another order, even of nearly the same energy, can halve or double a heavy mass.", "These masses can depend strongly on the U, and with the same U two codes differed by a quarter in one of our tests. Real carriers in such a crystal may hop as small polarons, which are left out.", "The remaining notes are on the crystal's structure and ground state.", "In our tests on oxides of divalent Mn or Ni, the gap in r²SCAN with a U was mostly too narrow, by up to 1.8 eV.", "r²SCAN+U can choose the wrong magnetic order, or give one to a crystal that really has none."], "caution": "Some of these results are doubtful; see the notes after them.", "structure": {"cell": {"a": 4.774, "c": 4.449}, "sites": [["Ni", "1a", 0, 0, 0], ["As", "2d", "1/3", "2/3", 0.5], ["O", "6k", 0.3621, 0, 0.2737]], "relaxed_in": "r²SCAN+U (U = 2.4 eV on Ni)", "starting_structure": "a calculated one from the Materials Project"}, "values": {"electron_mass_mₑ": 0.35, "electron_masses_by_direction_mₑ": {"in the ab plane": 0.32, "along c": 0.43}, "electron_density_of_states_mass_mₑ": 0.34, "effective_density_of_conduction_states_at_300_K_per_cm3": 5e+18, "distance_to_the_next_conduction_band_of_its_spin_eV": 0.89, "hole_mass_mₑ": 3.4, "hole_masses_by_direction_mₑ": {"in the ab plane": 9.5, "along c": 1.5}, "hole_density_of_states_mass_mₑ": 9.2, "effective_density_of_valence_states_at_300_K_per_cm3": 7e+20, "distance_to_the_next_valence_band_of_its_spin_eV": 0.04}, "ground_state": {"method": "r²SCAN+U", "program": "dft", "energy_above_hull_meV_per_atom": 0, "magnetic_order": "antiferromagnetic"}, "notes_on_the_results": {"notes": ["The magnetic cell is twice as large as the crystal's primitive cell. That folds the bands, so the next band can be the same one, brought from another wavevector."], "on_the_method": {"known_error": "We have no test on magnets or on bands as narrow as its holes', whose masses depend strongly on the functional and the U, and whose real carriers often hop as small polarons."}}, "run_times": {"this_property": ["r²SCAN+U single point with band energies, 6 runs (18 atoms, 320 k-points, spin-polarised): from 7 s (bands at 1 k-point) to 33 s (bands at 320 k-points) on 16 vCPUs (AMD EPYC), summing to 1.8 min.", "BoltzTraP2, band interpolation and Boltzmann transport (18 atoms, 10 bands, 405 irreducible k-points): 7 s on 4 vCPUs (Intel Xeon).", "Together these used 29 vCPU-minutes."]}}